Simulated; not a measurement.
{"formula": "Ca3Cu2Sn3", "space_group": "C2/m", "property": "relaxed structure and formation energy", "method": {"name": "r²SCAN", "program": "dft", "known_error": "On alloys and other crystals with few anions or none in our tests, it missed measured formation enthalpies by 0.05 eV per atom and volumes by 1.5% on average. Its competing phases and elements may have used any of our builds. Put on one zero, their energies agreed within 0.13 meV per atom in nine of ten, but about one magnetic run in fifty ended in another state."}, "notes": ["A learned potential took the relaxation's first steps, and DFT finished it. No distortion of lower symmetry was looked for, except any that an order of spins or orbitals brings, so the crystal may be unstable against one.", "The values with spin–orbit coupling rest on a further run, with no atom moved. All the others leave it out.", "The hull is built from a list of measured and predicted phases of these elements, in the same method. Most of those were relaxed by a learned potential and then loosely by DFT, which in a few left the potential's cell as it was.", "In our tests the cohesive energies of 22 transition metals missed by 0.4 eV per atom on average, and a compound carries its elements' errors in proportion.", "The states at the Fermi level are averaged over about 0.1 eV.", "A label such as Ca1 counts that element's sites, in the structure's order.", "The formation energy is relative to fcc Ca, fcc Cu and grey Sn.", "r²SCAN puts grey tin, the reference for Sn, about 0.1 eV per atom too far below white tin, the metal (against the real difference in Mehl et al., arXiv:2010.07168). So a metal's formation energy can be about 0.1 eV too high for each Sn atom, as our fit to measured intermetallics also finds, with a wide scatter. That changes its energy above the hull only where elemental Sn is a competing phase."], "structure": {"cell": {"a": 17.024, "b": 4.417, "c": 5.236, "beta": 100}, "sites": [["Ca", "2a", 0, 0, 0], ["Ca", "4i", 0.1526, 0, 0.5826], ["Cu", "4i", 0.2261, 0, 0.1056], ["Sn", "2d", 0, 0.5, 0.5], ["Sn", "4i", 0.3572, 0, 0.9023]], "relaxed_in": "r²SCAN", "before_relaxation": {"source": "a calculated one from the Alexandria database", "space_group": "C2/m", "cell": {"a": 17.03, "b": 4.475, "c": 5.27, "beta": 100.6}, "sites": [["Ca", "2a", 0, 0, 0], ["Ca", "4i", 0.1532, 0, 0.5851], ["Cu", "4i", 0.2269, 0, 0.1124], ["Sn", "2d", 0, 0.5, 0.5], ["Sn", "4i", 0.3585, 0, 0.9004]]}}, "values": {"formation_energy_eV_per_atom": -0.469, "energy_above_hull_meV_per_atom": 94, "cohesive_energy_eV_per_atom": 3.45, "band_gap_eV": 0.0, "states_at_fermi_level_per_eV_per_atom": 0.32, "unenhanced_sommerfeld_coefficient_mJ_per_K2_per_mol_of_atoms": 0.74, "density_g_per_cm3": 5.17, "volume_Å3_per_atom": 24.23, "magnetic_order": "none", "formation_energy_with_spin_orbit_eV_per_atom": -0.47, "band_gap_with_spin_orbit_eV": 0.0, "states_at_fermi_level_with_spin_orbit_per_eV_per_atom": 0.32, "dimensions_of_bonding": 3, "is_polar": false, "nearest_neighbours_Å": {"Cu–Sn": 2.62, "Ca–Cu": 2.81, "Ca–Sn": 3.26}, "neighbours": {"Ca1": "8 Sn (4 at 3.26 and 4 at 3.43 Å) and 4 Ca (2 at 3.65 and 2 at 3.67 Å)", "Ca2": "4 Cu (1 at 2.81, 1 at 2.98 and 2 at 3.26 Å), 7 Sn at 3.35 to 3.59 Å and 2 Ca at 3.65 and 3.67 Å", "Cu": "3 Sn (2 at 2.62 and 1 at 2.63 Å), 2 Cu at 2.66 Å and 4 Ca (1 at 2.81, 1 at 2.98 and 2 at 3.26 Å)", "Sn1": "8 Ca (4 at 3.38 and 4 at 3.43 Å) and 4 Sn (2 at 3.48 and 2 at 3.61 Å) [cuboctahedron]", "Sn2": "3 Cu (2 at 2.62 and 1 at 2.63 Å), 7 Ca at 3.26 to 3.59 Å and 2 Sn at 3.48 and 3.61 Å"}, "lowest_mixture_of_other_formulas": [{"formula": "Ca3CuSn3", "space_group": "C2/m", "share_of_atoms": 0.875, "formation_energy_eV_per_atom": -0.644, "structure_is_from": "Alexandria"}, {"formula": "Cu", "share_of_atoms": 0.125}], "energy_above_that_mixture_meV_per_atom": 94}, "notes_on_the_results": {"notes": ["Another structure of this formula, one from Alexandria in space group Cmcm, lies 81 meV per atom below the crystal. That structure has a formation energy of −0.550 eV per atom and 24.1 Å³ per atom, and is listed with 16 atoms in its primitive cell. On its own mesh of k-points, that structure's gap is zero in r²SCAN.", "No lower state came from starting with parallel or opposed spins."]}, "run_times": {"relaxation_and_ground_state": ["The learned potential PET-MAD, first guess at the structure, which DFT may not use (8 atoms): 12 s on 4 vCPUs (Intel Xeon).", "r²SCAN single point, 5 runs (8 atoms): from 9 s (216 k-points, light settings) to 13 s (60 k-points, spin-polarised) on 4 vCPUs (AMD EPYC), summing to 53 s.", "r²SCAN single point, 8 runs: from 7 s (8 atoms, 512 k-points) to 30 s (16 atoms, 108 k-points, spin-polarised, light settings) on 16 vCPUs, summing to 2.4 min.", "r²SCAN relaxation, 2 runs (8 atoms): 10 s (216 k-points, 7 steps) and 23 s (512 k-points, 5 steps) on 16 vCPUs.", "r²SCAN single point with band energies (8 atoms, 240 k-points, bands at 311 k-points): 21 s on 16 vCPUs (AMD EPYC).", "r²SCAN single point with density of states (8 atoms, 120 k-points, 960-point k-mesh for the density of states): 19 s on 16 vCPUs (Intel Xeon).", "r²SCAN+SOC single point with density of states (8 atoms, 120 k-points, 960-point k-mesh for the density of states): 33 s on 16 vCPUs (AMD EPYC).", "Together these used 70 vCPU-minutes."]}}